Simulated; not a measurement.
{"material": "amorphous Fe₆₄Hf₁₉B₁₇", "nominal_atomic_percent": {"B": 17.0, "Fe": 64.0, "Hf": 19.0}, "how_its_cells_were_made": "The learned potential PET-OMat-S 1.0 cooled 4 melts of about 100 atoms (starting temperature 3500 to 4200 K) at 98 to 110 K/ps, with its pressure corrected to DFT's, to 45% of their starting temperature, and then to 300 K in a few ps. VASP, in r²SCAN at one k-point, with collinear spin from a ferromagnetic start, then relaxed each glass's atoms and volume at 0 K. So fast a quench leaves more disorder than a real glass has, and the composition may really crystallise or unmix.", "cell": "Number 1 of 4. One cell's values scatter about the glass's.", "atoms_in_the_cell": {"B": 16, "Fe": 63, "Hf": 19}, "structure": {"method": "A learned potential's quench, relaxed in r²SCAN by VASP.", "cubic_cell_side_angstrom": 10.7, "positions_angstrom": {"B": [[4.85, 3.71, 4.64], [1.58, 7.82, 3.92], [4.99, 2.66, 7.89], [0.52, 1.72, 3.12], [9.8, 6.26, 5.28], [2.4, 6.05, 8.38], [5.76, 0.28, 4.43], [5.35, 7.83, 8.77], [6.72, 6.71, 3.75], [1.93, 3.43, 5.97], [7.12, 10.47, 9.14], [7.18, 4.67, 0.21], [4.3, 1.02, 10.39], [8.73, 9.87, 9.74], [5.86, 3.81, 3.25], [7.49, 4.61, 7.62]], "Fe": [[6.4, 6.54, 10.37], [3.6, 0.73, 8.34], [3.1, 8.84, 2.54], [6.53, 2.18, 4.91], [7.06, 8.85, 0.07], [5.24, 9.97, 9.48], [3.48, 7.71, 4.75], [1.03, 4.66, 7.54], [9.37, 3.53, 7.49], [5.64, 6.8, 5.52], [4.25, 5.97, 9.3], [6.73, 6.54, 7.69], [4.85, 1.95, 3.28], [7.79, 3.06, 3.02], [9.27, 5.86, 7.19], [3.1, 5.11, 5.45], [10.01, 8.16, 0.26], [9.15, 5.84, 3.22], [8.99, 3.77, 1.03], [8.03, 2.94, 9.62], [6.11, 0.65, 7.11], [3.98, 2.99, 9.78], [5.84, 8.8, 4.01], [8.36, 5.26, 9.33], [3.86, 10.23, 4.35], [10.1, 8.22, 4.59], [9.43, 8.29, 6.99], [0.82, 5.96, 4.05], [10.57, 3.58, 9.76], [7.11, 8.91, 7.92], [9.43, 1.6, 2.04], [7.47, 0.54, 3.0], [0.29, 8.02, 2.39], [9.23, 10.12, 1.13], [10.01, 1.31, 10.32], [5.41, 4.43, 6.6], [1.98, 1.47, 10.07], [0.05, 4.31, 5.5], [8.67, 6.27, 0.74], [7.07, 2.71, 7.19], [8.55, 7.69, 9.19], [7.93, 7.38, 5.3], [0.87, 2.64, 1.23], [3.31, 3.98, 7.72], [6.89, 5.29, 2.19], [1.47, 9.76, 4.27], [3.37, 2.08, 1.24], [7.56, 0.62, 0.2], [4.88, 5.54, 3.76], [3.14, 10.08, 0.05], [10.26, 3.65, 3.23], [5.3, 7.38, 2.21], [4.63, 8.08, 0.12], [3.96, 6.6, 7.07], [2.57, 0.92, 3.1], [2.78, 6.39, 2.79], [1.19, 1.61, 5.02], [2.32, 10.25, 6.54], [2.13, 4.55, 9.95], [5.95, 4.22, 9.15], [10.63, 10.37, 6.12], [6.03, 1.55, 9.27], [9.93, 10.42, 3.56]], "Hf": [[2.39, 3.63, 3.46], [0.37, 9.73, 9.0], [8.12, 8.32, 2.62], [6.14, 2.62, 1.0], [0.14, 6.43, 9.19], [7.63, 4.76, 5.16], [3.83, 1.86, 5.83], [8.81, 0.8, 7.94], [4.33, 4.99, 1.05], [0.52, 5.31, 1.43], [1.04, 1.93, 7.61], [1.26, 7.35, 6.4], [9.29, 1.97, 5.06], [2.99, 8.53, 8.61], [7.88, 9.96, 5.37], [2.13, 7.52, 0.41], [5.2, 10.38, 1.74], [4.93, 9.19, 6.58], [1.0, 10.5, 1.42]]}}, "density": {"method": "The volume that VASP's r²SCAN gave after the learned potential's quench.", "known_error": "Against 31 measured amorphous metals it was 3% high on average, and its root-mean-square error in a change was 9%.", "g_per_cm3": 9.6}}